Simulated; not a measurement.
{"formula": "Cu4SnP10", "space_group": "R3m", "property": "point defect", "of": {"defect": "P vacancy", "site": ["P", "9b", 0.1713, 0.8287, 0.3326]}, "method": {"name": "r²SCAN supercell at one k-point, searched from several starting structures in PBEsol, corrected for its size, and set against HSE06's band edges", "program": "VASP 6.6.1, with our DFT code for the band edges and the permittivity, and pydefect 0.10.1 for the correction", "known_error": "This sort of defect wasn't checked systematically, but donors' levels deeper than 0.1 eV were 0.4 eV from measured ones on average, and anion vacancies' 0.6 eV; formation energies were 0.5 eV off for Schottky and Frenkel pairs, nearly all in halides, and a like calculation of neutral oxygen vacancies was 0.8 eV off."}, "caution": "Some of these results are doubtful; see the notes after them.", "values": {"host_band_gap_eV": 1.04, "stable_charges": [1, 0, -1], "transition_levels": [{"charges": "+1/0", "above_valence_band_eV": 0.86, "below_conduction_band_eV": 0.19}, {"charges": "0/-1", "above_valence_band_eV": 0.99, "below_conduction_band_eV": 0.06}], "formation_energy_with_fermi_level_at_valence_band_top_eV": {"+1": 1.12, "0": 1.98, "-1": 2.97, "-2": 4.15, "-3": 5.84}, "formation_energy_with_fermi_level_in_mid_gap_eV": 1.64, "growth_for_these_energies": {"favours_the_defect": "most", "chemical_potentials_from_elements_at_0_K_eV": {"P": -0.24}, "in_equilibrium_with": ["elemental Sn", "solid Cu₂P from Alexandria"]}, "opposite_growth": {"chemical_potentials_from_elements_at_0_K_eV": {"P": -0.04}, "in_equilibrium_with": ["solid Cu₂P₇ from the Materials Project", "solid SnP from our own calculations"], "adds_to_formation_energy_eV": 0.21}, "unpaired_electrons": {"+1": 0, "0": 1, "-1": null}, "capture_of_a_carrier": {"charge_before": 0, "captures": "hole", "zero_phonon_line_eV": 0.86, "relaxation_energy_eV": 0.24, "mean_phonon_energy_meV": 16, "huang_rhys_factor": 14.9, "classical_barrier_to_nonradiative_capture_eV": 0.41, "emission_peak_if_radiative_eV": 0.62, "emission_width_at_300_K_eV": 0.27}}, "structure": {"cell": {"a": 7.276, "c": 17.762}, "sites": [["Cu", "3a", 0, 0, 0], ["Cu", "9b", 0.1632, 0.8368, 0.2067], ["Sn", "3a", 0, 0, 0.4279], ["P", "3a", 0, 0, 0.873], ["P", "9b", 0.1631, 0.8369, 0.832], ["P", "9b", 0.1647, 0.8353, 0.7092], ["P", "9b", 0.1713, 0.8287, 0.3326]], "relaxed_in": "r²SCAN", "starting_structure": "a calculated one from the Materials Project"}, "ground_state": {"method": "r²SCAN", "program": "our DFT code", "energy_above_hull_meV_per_atom": 0, "magnetic_order": "none"}, "notes_on_the_results": {"notes": ["Charges from +3 to −3 were calculated, in a supercell of 60 atoms whose images lie 10.3 Å apart. There, at one mean-value k-point, away from Γ, VASP relaxed 23 defect structures with PBEsol, and then, with r²SCAN, the best at each charge that the defect held. A relaxation stops, often at its first step in the second functional, once it is predicted to gain under 4 meV more in the first or 8 meV in the second, and that gain is counted. One that runs out of steps may have up to 50 meV left. The size correction (after Kumagai and Oba) uses a static permittivity of 15.1 to 16.4 by axis. Of three sites it is on the one that is lowest at a charge of +1, by 0.22 and 0.25 eV in PBEsol. Its other charges were started only there, and on another site its levels may differ. Of the four sites that P has, only three were calculated.", "Aligned by the mean electrostatic potential, HSE06's valence-band top lies 0.39 eV below r²SCAN's, and its conduction-band bottom 0.05 eV above r²SCAN's, whose gap is 0.60 eV with the supercell's settings. These values leave out spin–orbit coupling, which hardly changes the ground state's gap. Unless it is said below, a deep level stays put while those edges move, so its depth changes by that edge's shift.", "At a charge of +1, its 2 nearest P (at first 2.20 Å away) move about 0.2 Å inwards, and its nearest Cu (at first 2.24 Å away) moves about 0.3 Å outwards. At a charge of 0, with one unpaired electron and 36% of the atoms' spin on one Sn, its 2 nearest P (at first 2.20 Å away) move about 0.25 Å inwards, and its nearest Cu (at first 2.24 Å away) moves about 0.3 Å outwards. At a charge of −1, its 2 nearest P (at first 2.20 Å away) move about 0.3 Å inwards, and its nearest Cu (at first 2.24 Å away) moves about 0.3 Å outwards.", "At a charge of 0 the defect can capture a hole from the valence-band top, which frees 0.86 eV. The atoms then move, by 7.5 amu^½ Å in mass-weighted distance, and give 0.24 eV to phonons, so the emission peaks at 0.62 eV. By the forces that set off that motion, the phonons' mean energy is 16 meV, and so the Huang–Rhys factor is 15. That makes the band 0.14 eV wide at half its height in the cold, and 0.27 eV at 300 K. The two states' parabolas cross 0.41 eV up, which is the classical barrier to capture without light. Any error in HSE06's gap passes into these energies. Stiff modes rule the phonons' mean energy, so the Huang–Rhys factor is a lower bound. In our tests in GaN, this method's emission peaks were 0.15 to 0.9 eV too low.", "The spin isn't settled, since with two unpaired electrons the charge of −1 lies only about 0.02 eV higher than with none.", "At a charge of −3, where it isn't stable, the last carriers may be the band's own, which only so small a cell holds near the defect. The level (0/−1) lies so near the conduction-band bottom that the charge −1 may not be stable. The charge 0 is stable by only 0.07 eV, which is within this method's error, so it may not be stable at all. Each charge's spin was chosen at a k-point that splits degenerate levels, and in PBEsol unless another came close there, so a higher one may be the true one.", "The remaining notes are on the crystal's structure and ground state.", "At its size, the gap in r²SCAN is typically 20 to 40% too narrow, by our tests, and can be under half the real one."]}, "run_times": {"this_property": ["Our DFT code, r²SCAN single point (15 atoms, 50 k-points): 9 s on 4 vCPUs (Intel Xeon Platinum 8488C).", "Our DFT code, HSE06 single point with band energies (15 atoms, 4×4×4 k-mesh, bands at 2 k-points): 75 s on 16 vCPUs (AMD EPYC).", "Our DFT code, r²SCAN single point with band energies (15 atoms, 4×4×4 k-mesh, bands at 4 k-points): 8 s on 4 vCPUs (AMD EPYC).", "Our DFT code, r²SCAN DFPT Γ-point phonons, permittivity and Born charges with their ground state (15 atoms, 108 k-points, 6×6×6 k-mesh for the density and further k-points of its own for the field's response): 2.6 min on 16 vCPUs (AMD EPYC).", "pydefect, finite-size charge corrections, 27 runs: 2 to 4 s each on 4 vCPUs, summing to 69 s.", "Its runs, timed or not, include those on the perfect crystal, and any on an element, but not those behind its hull of competing phases."]}}